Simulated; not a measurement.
{"formula": "C10H8Hg2N6S4", "space_group": "C2/c", "property": "relaxed structure and formation energy", "method": {"name": "r²SCAN+rVV10", "program": "dft", "known_error": "On molecular and organic crystals with hydrogen in our tests, none with a Hubbard U, it put 14 formation energies 0.1 eV per atom below their measured enthalpies, and made volumes 5% too small, on average. Its competing phases and elements may have used any of our builds. Put on one zero, their energies agreed within 0.13 meV per atom in nine of ten, but about one magnetic run in fifty ended in another state."}, "notes": ["The values with spin–orbit coupling rest on a further run, with no atom moved. All the others leave it out.", "The hull is built from a list of measured and predicted phases of these elements, in the same method. Most of those were relaxed by a learned potential and then loosely by DFT, which in a few left the potential's cell as it was.", "The formation energy leaves out zero-point energy, which matters with so much hydrogen.", "An organic compound can lie far above the hull and still keep, since its bonds change only over high barriers.", "The groups are judged by their atoms' distances, and leave out bonds to metals.", "A label such as C1 counts that element's sites, in the structure's order.", "Our list of phases has no other structure of this formula, so none was compared.", "The gap in r²SCAN+rVV10 is typically 20 to 30% too narrow, by our tests."], "structure": {"cell": {"a": 15.035, "b": 10.894, "c": 11.133, "beta": 114.55}, "sites": [["Hg", "8f", 0.2395, 0.0893, 0.1021], ["C", "8f", 0.0598, 0.1637, 0.4542], ["C", "8f", 0.1259, 0.4676, 0.1249], ["C", "8f", 0.1342, 0.0519, 0.7999], ["C", "8f", 0.1596, 0.2077, 0.4801], ["C", "8f", 0.1745, 0.3234, 0.4384], ["N", "8f", 0.1356, 0.3835, 0.0664], ["N", "8f", 0.143, 0.0245, 0.2322], ["N", "8f", 0.2374, 0.1353, 0.5425], ["H", "8f", 0.0104, 0.2403, 0.4433], ["H", "8f", 0.0296, 0.1107, 0.3628], ["H", "8f", 0.0608, 0.1041, 0.5333], ["H", "8f", 0.113, 0.3845, 0.3883], ["S", "8f", 0.1069, 0.4117, 0.7026], ["S", "8f", 0.116, 0.1602, 0.8919]], "relaxed_in": "r²SCAN+rVV10", "before_relaxation": {"source": "a measured one from the Crystallography Open Database", "space_group": "C2/c", "cell": {"a": 15.295, "b": 11.035, "c": 11.151, "beta": 115.25}, "sites": [["Hg", "8f", 0.2376, 0.0876, 0.0987], ["C", "8f", 0.0617, 0.1669, 0.4515], ["C", "8f", 0.1286, 0.4623, 0.1314], ["C", "8f", 0.1332, 0.0538, 0.7962], ["C", "8f", 0.1603, 0.2088, 0.4776], ["C", "8f", 0.1748, 0.3247, 0.4395], ["N", "8f", 0.1357, 0.3784, 0.0747], ["N", "8f", 0.1415, 0.0177, 0.2252], ["N", "8f", 0.237, 0.1343, 0.5373], ["H", "8f", 0.0151, 0.2319, 0.4084], ["H", "8f", 0.0452, 0.0958, 0.3933], ["H", "8f", 0.0596, 0.1453, 0.5355], ["H", "8f", 0.1205, 0.376, 0.3957], ["S", "8f", 0.1107, 0.4146, 0.7081], ["S", "8f", 0.1164, 0.1613, 0.8918]]}}, "values": {"formation_energy_eV_per_atom": 0.1, "energy_above_hull_meV_per_atom": 285, "cohesive_energy_eV_per_atom": 4.51, "band_gap_eV": 3.04, "gap_is_direct": true, "least_direct_gap_eV": 3.04, "density_g_per_cm3": 2.97, "volume_Å3_per_atom": 13.82, "magnetic_order": "none", "formation_energy_with_spin_orbit_eV_per_atom": 0.1, "band_gap_with_spin_orbit_eV": 3.04, "least_direct_gap_with_spin_orbit_eV": 3.04, "covalent_groups_of_non_metals_per_formula_unit": {"C6H8N2": 1, "CNS": 4}, "dimensions_of_bonding": 2, "is_polar": false, "nearest_neighbours_Å": {"C–H": 1.09, "C–N": 1.17, "C–S": 1.66, "Hg–S": 2.43}, "neighbours": {"Hg": "2 S at 2.43 Å and 2 N at 2.53 and 2.54 Å [HgS₂N₂, with angles of 86 to 158°]", "C1": "3 H at 1.09 Å and 1 C at 1.48 Å", "C2 and C3": "1 N at 1.17 Å and 1 S at 1.66 Å (N–C–S 177°)", "C4": "1 N at 1.34 Å and 2 C at 1.39 and 1.48 Å", "C5": "1 H at 1.09 Å, 1 N at 1.33 Å and 1 C at 1.39 Å (N–C–C 123°)", "N1": "1 C at 1.17 Å", "N2": "1 C at 1.17 Å and 1 Hg at 2.54 Å (C–N–Hg 144°)", "N3": "2 C at 1.33 and 1.34 Å (119° apart) and 1 Hg at 2.53 Å", "H1, H2, H3 and H4": "1 C at 1.09 Å", "S1 and S2": "1 C at 1.66 Å and 1 Hg at 2.43 Å (C–S–Hg 96 to 100°)"}, "lowest_mixture_of_other_formulas": [{"formula": "C3H6N6", "space_group": "P2_1/c", "share_of_atoms": 0.4, "formation_energy_eV_per_atom": -0.23}, {"formula": "C", "share_of_atoms": 0.253}, {"formula": "(NH4)2S5", "space_group": "P2_1/c", "share_of_atoms": 0.2, "formation_energy_eV_per_atom": -0.3, "structure_is_from": "the Materials Project"}, {"formula": "HgS", "space_group": "P3_221", "share_of_atoms": 0.133, "formation_energy_eV_per_atom": -0.242, "structure_is_from": "the Materials Project"}, {"formula": "N2", "space_group": "P4_2/mnm", "share_of_atoms": 0.013, "formation_energy_eV_per_atom": -0.047, "structure_is_from": "the Materials Project"}], "energy_above_that_mixture_meV_per_atom": 285}, "measured": ["Measured at 100 K: a = 15.295 Å, b = 11.035 Å, c = 11.151 Å and β = 115.25° (Mahmoudi and Morsali, CrystEngComm, 2009; COD 7201028). The relaxed volume is 2.6% smaller. In the measured cell, the relaxed fractional coordinates put every atom but H within 0.11 Å of its measured place, and every H within 0.46 Å. A measured place of H is often rough, above all where it was found with X-rays, which hardly see H and put it too near the atom that it is bonded to.", "Measured: volume 14.19 Å³/atom (100 K, diffraction)."], "notes_on_the_results": {"notes": ["DFT reaches this structure both by itself and after a learned potential has taken the relaxation's first steps. No distortion of lower symmetry was looked for, except any that an order of spins or orbitals brings, so the crystal may be unstable against one.", "The strongest bonds, judged by their lengths, form layers, and the shortest contact between those is H–H at 2.29 Å. Between atoms other than H it is C–N at 3.26 Å.", "The formation energy is relative to solid Hg, graphite, N₂ molecules, H₂ molecules and orthorhombic S₈.", "No moments survive from a start with parallel spins.", "The band gap is direct, at Γ."]}, "run_times": {"relaxation_and_ground_state": ["The learned potential PET-MAD, first guess at the structure, which DFT may not use (60 atoms): 52 s on 4 vCPUs (AMD EPYC).", "r²SCAN+rVV10 single point, 3 runs (60 atoms): from 12 s (9 k-points) to 28 s (12 k-points, spin-polarised) on 16 vCPUs, summing to 62 s.", "r²SCAN+rVV10 relaxation, 4 runs (60 atoms): from 17 s (9 k-points, 7 steps) to 51 s (12 k-points, 13 steps) on 16 vCPUs (AMD EPYC), summing to 2.3 min.", "r²SCAN+rVV10 single point with band energies, 2 runs (60 atoms, 16 k-points): 13 s (bands at 5 k-points) and 41 s (bands at 58 k-points) on 16 vCPUs (AMD EPYC).", "r²SCAN+rVV10+SOC single point with band energies (60 atoms, 9 k-points, bands at 11 k-points): 34 s on 16 vCPUs (AMD EPYC).", "Together these used 80 vCPU-minutes."]}}